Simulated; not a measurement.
{"formula": "Hf3N4", "space_group": "I-43d", "property": "point defect", "of": {"defect": "V on Hf's site"}, "method": {"name": "r²SCAN supercell at one k-point, searched from several starting structures in PBEsol, relaxed in VASP, given its energies by single points in our DFT code, corrected for its size, and set against HSE06's band edges", "program": "VASP 6.6.1 for the supercells' structures, with our DFT code for their energies, our DFT code for the band edges and the permittivity, and pydefect 0.10.1 for the correction", "known_error": "Twenty-nine levels of Ti to Cu, nearly all in tetrahedral semiconductors, were 0.2 eV from measured ones on average, but both in gaps of over 3.5 eV were 0.8 too high; formation energies were 0.5 eV off for Schottky and Frenkel pairs, nearly all in halides, and a like calculation of neutral oxygen vacancies was 0.8 eV off. All those tests but the oxygen vacancies' had VASP's energies for the supercells, and not our DFT code's. The cells weren't relaxed again in our DFT code, which would usually change the energies only slightly. A capture's relaxation and emission peak are more sensitive to that."}, "notes": ["The remaining notes are on the crystal's structure and ground state.", "The measured crystal that matches it was made under high pressure, and may be only metastable at normal pressure.", "A real form can lie above another if it is made at high pressure or temperature. DFT can also misrank two forms, as r²SCAN puts rutile above anatase, and hcp Co above bcc.", "The gap in r²SCAN is typically 20 to 30% too narrow, by our tests.", "With spin–orbit coupling a gap in r²SCAN is usually too narrow, so it needn't be nearer the real one than the gap without."], "caution": "Some of these results are doubtful; see the notes after them.", "structure": {"cell": {"a": 6.708}, "sites": [["Hf", "12a", 0.375, 0, 0.25], ["N", "16c", 0.0649, 0.0649, 0.0649]], "relaxed_in": "r²SCAN", "starting_structure": "a measured one from the Crystallography Open Database"}, "values": {"host_band_gap_eV": 1.95, "stable_charges": [1, 0, -1, -2], "transition_levels": [{"charges": "+1/0", "above_valence_band_eV": 0.59, "below_conduction_band_eV": 1.35}, {"charges": "0/-1", "above_valence_band_eV": 1.22, "below_conduction_band_eV": 0.73}, {"charges": "-1/-2", "above_valence_band_eV": 1.83, "below_conduction_band_eV": 0.12}], "formation_energy_with_fermi_level_at_valence_band_top_eV": {"+1": 0.79, "0": 1.39, "-1": 2.61, "-2": 4.44, "-3": 7.38}, "formation_energy_with_fermi_level_in_mid_gap_eV": 1.39, "growth_for_these_energies": {"chemical_potentials_from_elements_at_0_K_eV": {"V": -2.71, "Hf": -4.17}, "in_equilibrium_with": ["solid Hf₄N₅ from Alexandria", "solid VN from the Materials Project"]}, "unpaired_electrons": {"+1": 0, "0": 1, "-1": 2, "-2": 3}, "capture_of_a_carrier": {"charge_before": -1, "captures": "hole", "zero_phonon_line_eV": 1.22, "relaxation_energy_eV": 0.47, "mean_phonon_energy_meV": 56, "huang_rhys_factor": null, "classical_barrier_to_nonradiative_capture_eV": 0.3, "emission_peak_if_radiative_eV": 0.75, "emission_width_at_300_K_eV": 0.43}}, "ground_state": {"method": "r²SCAN", "program": "our DFT code", "energy_above_hull_meV_per_atom": 87, "magnetic_order": "none"}, "notes_on_the_results": {"notes": ["Charges from +1 to −3 were calculated, in a supercell of 56 atoms whose images lie 9.5 Å apart. There, at one mean-value k-point, away from Γ, VASP relaxed 24 defect structures with PBEsol, and then, with r²SCAN, the best at each charge that the defect held. A relaxation stops, often at its first step in the second functional, once it is predicted to gain under 4 meV more in the first or 8 meV in the second, and that gain is counted. One that runs out of steps may have up to 50 meV left. The size correction (after Kumagai and Oba) uses a static permittivity of 41.", "Aligned by the mean electrostatic potential, HSE06's valence-band top lies 0.41 eV below r²SCAN's, and its conduction-band bottom 0.18 eV above r²SCAN's, whose gap is 1.36 eV with the supercell's settings. These values leave out spin–orbit coupling, which narrows the ground state's gap by 0.11 eV. Unless it is said below, a deep level stays put while those edges move, so its depth changes by that edge's shift.", "The formation energies and levels are from single points in our DFT code with r²SCAN, at the same k-point, on the structures that VASP relaxed: the perfect cell's and the defect's at charges of +1, 0, −1, −2 and −3. The elements' energies are our DFT code's too, as the chemical potentials are. The structures, the spins, the orbitals that decide which states count and the relaxation that follows a capture are VASP's. So are r²SCAN's own gap and band edges above.", "At a charge of +1, it has 6 N at 2.00 to 2.15 Å, where Hf had 8 N at 2.19 to 2.46 Å (of which 2 N are now 2.91 Å away), and lies 0.4 Å off the site. At a charge of 0, with one unpaired electron and 85% of the atoms' spin on one V, it has 6 N at 2.05 to 2.20 Å, where Hf had 8 N at 2.19 to 2.46 Å (of which 2 N are now 2.87 Å away), and lies 0.3 Å off the site. At a charge of −1, with two unpaired electrons and 89% of the atoms' spin on one V, it has 6 N at 2.15 to 2.20 Å, where Hf had 8 N at 2.19 to 2.46 Å (of which 2 N are now 2.85 Å away), and lies 0.3 Å off the site. At a charge of −2, with three unpaired electrons and 83% of the atoms' spin on one V, it has 6 N at 2.17 to 2.26 Å, where Hf had 8 N at 2.19 to 2.46 Å (of which 2 N are now 2.95 Å away), and lies 0.4 Å off the site.", "By these energies the crystal can't form from N₂ at 1000 K and 1 bar (−1.03 eV for N), so the growth that needs the least of that gas is taken, whether or not it is the best.", "At a charge of −1 the defect can capture a hole from the valence-band top, which frees 1.22 eV. The atoms then move, and give 0.47 eV to phonons, so the emission peaks at 0.75 eV. Of that relaxation, 0.16 eV is the correction for the cell's size, mostly for the ions' polarisation beyond it. The motion and its forces are only those within the cell. By the forces that set off that motion, the phonons' mean energy is 56 meV, and so the Huang–Rhys factor is 8.4. That makes the band 0.38 eV wide at half its height in the cold, and 0.43 eV at 300 K. The two states' parabolas cross 0.30 eV up, which is the classical barrier to capture without light. Any error in HSE06's gap passes into these energies. Stiff modes rule the phonons' mean energy, and far softer ones may rule the atoms' motion, so that Huang–Rhys factor can't be trusted. This isn't the light of a transition within V's own d or f shells, which wasn't calculated. In our tests in GaN, this method's emission peaks were 0.15 to 0.9 eV too low.", "Where V has a partly filled d or f shell, its levels are less sure, since r²SCAN misplaces such a shell. That near the conduction-band bottom, and at so high a charge, (−1/−2) may not lie in the gap at all, given the error of the correction for the cell's size.", "At a charge of −3, where it isn't stable, the last carriers may be the band's own, which only so small a cell holds near the defect. The level (−1/−2) lies inside r²SCAN's own conduction band, and would leave the gap if it moved with that edge to HSE06's. Only the nearest neighbours are listed, so longer bonds may be left out.", "The remaining notes are on the crystal's structure and ground state.", "The crystal lies 87 meV per atom above another structure of this formula, one from OQMD in space group C2/m."]}, "run_times": {"this_property": ["Our DFT code, HSE06 single point with band energies (14 atoms, 5×5×5 k-mesh, bands at 1 k-point): 54 s on 16 vCPUs (AMD EPYC).", "Our DFT code, r²SCAN single point with band energies (14 atoms, 5×5×5 k-mesh, bands at 4 k-points): 10 s on 4 vCPUs (AMD EPYC).", "Our DFT code, r²SCAN DFPT Γ-point phonons, permittivity and Born charges with their ground state (14 atoms, 6×6×6 k-mesh, further k-points of its own for the field's response): 65 s on 16 vCPUs (AMD EPYC).", "pydefect, finite-size charge corrections, 26 runs: 2 to 3 s each on 4 vCPUs, summing to 64 s.", "Our DFT code, r²SCAN single point, 6 runs (56 atoms, 1 k-point): from 23 s (charged cell) to 87 s (spin-polarised) on 4 vCPUs (Intel Xeon), summing to 5.2 min.", "Its runs, timed or not, include those on the perfect crystal, and any on an element, but not those behind its hull of competing phases."]}}